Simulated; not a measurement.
{"material": "amorphous SiO₂/largely crystalline HfO₂ with an oxide layer of 75% V and 25% Zr", "family": "dipole layers between amorphous silica and largely crystalline hafnia", "design": {"dopant": "Zr", "codopant": "V", "share": 75}, "added_cations_1e14_per_cm2": {"V": 5.44, "Zr": 1.81}, "method": "Learned potentials made this structure. NEP89 quenched the two films, and PET-MAD relaxed them, and then, with every mass set to 25 u, melted the middle of the stack at 5000 K, held it at 3200 K for 4.5 ps, cooled it to 1400 K in 9 ps and then to 100 K, and relaxed it. r²SCAN at 500 eV (PAW, Γ point, dipole correction) then relaxed it for up to 12 steps, towards 0.12 eV/Å. Atoms tagged 0 stayed where the potentials put them, and those tagged 2 moved as one body. The undoped stacks' and crystalline oxides' values were calculated beforehand in the DFT code, with the same PAW files. A threshold shift is the vacuum step of a blank, which is the same stack with a layer of HfO₂, less this stack's.", "check_against_measurements": "This method missed its check: for six elements, differences between mean shifts were 0.32 V off, where 0.25 was allowed and predicting no change gives 0.44. That supports a large change's direction, and not its size. The other quantities are unchecked. No measured shift was compared for V. No measured shift was compared for Zr.", "limits": "There is no silicon channel, gate metal or fixed charge, and the layer was put at the interface by hand. The potentials have no explicit long-range electrostatics. PET-MAD's energies favour large dipoles more than r²SCAN's do, so it probably exaggerates differences between layers. The slab's free faces can set its gap. The melt's height is fixed by an assumed volume for each oxide, which the added thickness mostly repeats.", "note": "This is one small glass. Its step scatters from glass to glass by 0.6 to 1.2 V, depending on the layer, so only the mean of many is a prediction. A state's shares are as the DFT code divides it among the atoms, and another division would give other shares.", "zero_of_the_shifts": "The blank only adds HfO₂ to HfO₂, which should shift nothing, yet its vacuum step lies 0.26 ± 0.05 V from that of the stack with no layer, for an unknown cause. So the zero of these shifts is unsure by about that much, and those from the blank were mostly more negative than the measured ones. This layer's mean shift is negative from the blank and positive from the stack with no layer, so the calculation doesn't show which way it moves a threshold.", "threshold_shift_of_all_cells_V": {"mean": -0.141, "standard_error": 0.065, "cells": 125, "mean_from_the_stack_with_no_layer": 0.126}, "left_out_of_the_mean_because": "the gap was under 0.2 eV", "r2SCAN": {"vacuum_step_hafnia_less_silica_eV": -1.374, "slab_gap_eV": 0.038, "highest_filled_state_shares": {"O": 0.23, "Si": 0.0, "Hf": 0.04, "Zr": 0.02, "V": 0.71}, "lowest_empty_state_shares": {"O": 0.23, "Si": 0.0, "Hf": 0.04, "Zr": 0.01, "V": 0.72}, "threshold_shift_V": -0.484, "largest_force_left_eV_per_angstrom": 0.156, "dopants": {"V": {"effective_coordination_number": 3.77, "oxygen_bond_angstrom": 1.739, "share_of_its_oxygens_on_Si": 0.21, "share_of_its_oxygens_on_Hf": 0.67}, "Zr": {"effective_coordination_number": 5.28, "oxygen_bond_angstrom": 2.061, "share_of_its_oxygens_on_Si": 0.27, "share_of_its_oxygens_on_Hf": 0.73}}, "Si_O_Si_bridges": 41, "oxygens_on_one_Si": 14, "O_O_bonds": 1}, "structure_from_the_learned_potentials": {"cell_angstrom": [10.5, 10.5, 30.0], "elements": "O O Si O Si O O O O O Si Si O O O O O O O Si O O Si O O O O O Si O O O O Si O Si O Si O O Si O O O Si O O O Si O Si Si Si Si Si O O O O O O O O O Si Si Si Si O Si O Si Hf O O O Hf Hf O O O O O O Hf Hf O O O O O O O O O O O O O O O Hf Hf O O Hf Hf O O Hf Hf O O O Hf O O Hf Hf Hf O Hf O O O O O Hf O O Hf Hf O Hf O O O O Hf Hf O O Hf Hf Zr O O V O V V O O O O O O O Zr V O O O O V O O O O O V", "tags": "000100110111100000111011001101010000010101100100101111111100111110000000112212212121222121111221222222112111122221221122112121122211211112121112111111111111111111111111111", "positions_angstrom": [[3.497, 2.172, 6.403], [4.709, 10.22, 8.73], [0.591, 2.062, 8.765], [7.469, 2.253, 10.136], [2.102, 1.363, 6.413], [1.678, 7.81, 5.305], [0.799, 2.251, 10.335], [2.194, 2.62, 16.925], [9.574, 1.588, 8.421], [8.925, 0.172, 10.452], [6.992, 3.26, 11.326], [8.926, 8.8, 14.292], [5.115, 4.874, 8.926], [1.025, 2.388, 5.747], [9.637, 4.157, 6.496], [4.038, 8.484, 5.957], [7.383, 0.137, 8.372], [5.687, 0.768, 6.563], [5.201, 8.191, 10.491], [1.326, 3.302, 13.918], [1.398, 3.728, 12.346], [10.448, 8.305, 9.038], [4.626, 3.461, 9.676], [7.835, 4.578, 10.933], [1.365, 6.654, 7.685], [8.922, 6.267, 8.116], [7.808, 8.096, 9.816], [2.559, 8.33, 9.844], [2.509, 8.99, 6.063], [9.486, 10.09, 18.75], [2.26, 10.498, 5.538], [5.399, 3.349, 11.075], [4.19, 7.248, 8.333], [8.236, 1.189, 9.24], [9.948, 6.637, 5.77], [6.011, 10.142, 7.704], [7.526, 5.428, 6.076], [4.126, 8.594, 9.352], [5.747, 3.474, 6.477], [6.68, 9.548, 11.996], [4.978, 2.168, 7.017], [9.693, 6.517, 10.688], [10.495, 3.349, 14.877], [4.911, 2.234, 8.66], [9.001, 5.64, 6.624], [7.115, 7.005, 12.076], [5.216, 6.1, 6.437], [1.629, 1.094, 7.961], [2.063, 2.873, 11.128], [0.963, 3.523, 8.124], [6.718, 8.213, 11.048], [9.181, 7.311, 9.345], [3.645, 9.594, 14.71], [1.907, 0.589, 12.691], [6.23, 9.824, 13.531], [2.471, 4.136, 14.636], [9.225, 6.953, 17.839], [3.073, 3.636, 10.124], [6.573, 4.87, 8.53], [2.074, 9.091, 7.615], [9.103, 0.998, 12.955], [7.101, 3.144, 12.924], [0.72, 10.433, 11.841], [4.684, 9.06, 18.009], [9.586, 10.385, 11.888], [6.244, 4.941, 6.923], [4.938, 7.596, 6.965], [1.471, 7.997, 8.611], [6.199, 8.6, 7.237], [1.042, 6.544, 6.086], [1.518, 5.007, 5.803], [0.704, 3.779, 6.522], [9.842, 9.247, 20.604], [6.65, 9.136, 19.685], [6.438, 6.532, 22.88], [9.938, 4.009, 22.69], [6.398, 3.659, 20.632], [8.187, 5.416, 23.172], [8.183, 9.296, 24.626], [2.73, 6.648, 19.297], [6.438, 4.007, 22.688], [8.315, 2.78, 20.758], [2.937, 6.531, 22.882], [7.839, 2.06, 15.532], [4.687, 5.417, 23.172], [1.186, 0.169, 23.158], [8.19, 6.857, 24.692], [4.714, 0.202, 20.99], [9.936, 1.288, 22.872], [4.469, 2.788, 20.653], [6.585, 4.18, 18.637], [9.966, 2.205, 19.002], [7.058, 1.475, 18.901], [4.685, 9.296, 24.63], [4.687, 6.856, 24.695], [1.241, 5.163, 20.927], [6.434, 9.26, 22.676], [4.685, 4.043, 24.641], [9.937, 6.534, 22.87], [4.685, 1.601, 24.687], [9.937, 9.262, 22.674], [6.438, 8.006, 24.263], [3.279, 4.428, 16.426], [7.641, 5.351, 20.993], [2.937, 9.257, 22.676], [3.184, 7.892, 17.473], [10.376, 3.534, 20.606], [1.121, 0.156, 21.079], [4.054, 4.405, 18.42], [1.186, 5.417, 23.171], [9.937, 8.004, 24.257], [1.188, 4.043, 24.643], [1.186, 1.6, 24.689], [10.346, 1.346, 16.671], [2.937, 8.006, 24.263], [2.936, 1.283, 22.871], [10.013, 4.65, 19.031], [6.718, 7.163, 20.773], [9.937, 2.75, 24.27], [6.436, 2.749, 24.268], [2.824, 1.582, 11.789], [9.556, 1.512, 14.794], [8.185, 4.042, 24.644], [8.412, 0.213, 21.012], [2.935, 4.007, 22.687], [3.881, 1.245, 18.558], [1.072, 8.025, 17.644], [4.685, 0.167, 23.156], [1.182, 6.855, 24.692], [6.436, 1.284, 22.874], [2.917, 1.048, 20.435], [3.232, 4.366, 20.276], [8.186, 1.6, 24.691], [2.657, 7.99, 20.883], [2.906, 9.498, 19.721], [4.731, 7.998, 20.783], [0.705, 7.765, 20.426], [1.185, 9.295, 24.629], [0.632, 6.357, 18.857], [8.187, 0.17, 23.157], [2.874, 8.554, 15.641], [9.176, 4.71, 16.474], [0.083, 9.822, 17.142], [2.937, 2.749, 24.266], [0.069, 3.401, 17.282], [4.878, 5.304, 21.068], [5.948, 6.622, 18.916], [8.506, 5.896, 11.83], [2.744, 9.965, 13.434], [5.055, 9.429, 19.708], [3.082, 1.128, 17.088], [4.12, 6.261, 16.767], [9.889, 9.814, 15.201], [1.796, 2.774, 20.207], [1.316, 1.602, 13.882], [8.518, 7.855, 20.8], [6.852, 5.978, 16.549], [9.163, 5.403, 13.18], [6.229, 2.537, 14.585], [8.562, 6.271, 16.448], [1.413, 5.031, 17.404], [9.33, 8.924, 12.714], [5.753, 0.844, 13.731], [7.466, 9.446, 14.513], [5.701, 5.389, 17.857], [8.998, 7.368, 15.074], [4.995, 8.944, 14.118], [1.944, 10.457, 17.455], [3.889, 0.478, 15.658], [4.996, 3.572, 15.832], [8.472, 1.33, 19.626]]}, "structure_after_r2SCAN": {"cell_angstrom": [10.5, 10.5, 30.0], "elements": "O O Si O Si O O O O O Si Si O O O O O O O Si O O Si O O O O O Si O O O O Si O Si O Si O O Si O O O Si O O O Si O Si Si Si Si Si O O O O O O O O O Si Si Si Si O Si O Si Hf O O O Hf Hf O O O O O O Hf Hf O O O O O O O O O O O O O O O Hf Hf O O Hf Hf O O Hf Hf O O O Hf O O Hf Hf Hf O Hf O O O O O Hf O O Hf Hf O Hf O O O O Hf Hf O O Hf Hf Zr O O V O V V O O O O O O O Zr V O O O O V O O O O O V", "tags": "000100110111100000111011001101010000010101100100101111111100111110000000112212212121222121111221222222112111122221221122112121122211211112121112111111111111111111111111111", "positions_angstrom": [[3.497, 2.172, 6.403], [4.709, 10.22, 8.73], [0.591, 2.062, 8.765], [7.486, 2.285, 10.096], [2.102, 1.363, 6.413], [1.678, 7.81, 5.305], [0.814, 2.282, 10.328], [2.497, 2.66, 16.871], [9.574, 1.588, 8.421], [8.97, 0.175, 10.405], [7.01, 3.305, 11.266], [9.223, 8.77, 14.187], [5.114, 4.886, 8.888], [1.025, 2.388, 5.747], [9.637, 4.157, 6.496], [4.038, 8.484, 5.957], [7.383, 0.137, 8.372], [5.687, 0.768, 6.563], [5.234, 8.236, 10.501], [1.779, 3.17, 13.851], [1.666, 3.699, 12.316], [10.448, 8.305, 9.038], [4.64, 3.479, 9.649], [7.762, 4.671, 10.845], [1.365, 6.654, 7.685], [8.922, 6.267, 8.116], [7.823, 8.085, 9.808], [2.57, 8.33, 9.836], [2.509, 8.99, 6.063], [9.891, 9.961, 18.6], [2.26, 10.498, 5.538], [5.41, 3.368, 11.046], [4.19, 7.248, 8.333], [8.236, 1.189, 9.24], [9.948, 6.637, 5.77], [6.011, 10.142, 7.704], [7.526, 5.428, 6.076], [4.141, 8.595, 9.365], [5.747, 3.474, 6.477], [6.816, 9.608, 11.966], [4.978, 2.168, 7.017], [9.718, 6.491, 10.674], [10.965, 3.301, 14.795], [4.911, 2.234, 8.66], [9.001, 5.64, 6.624], [7.143, 7.052, 12.101], [5.216, 6.1, 6.437], [1.629, 1.094, 7.961], [2.156, 2.845, 11.038], [0.963, 3.523, 8.124], [6.759, 8.255, 11.061], [9.192, 7.302, 9.351], [3.822, 9.598, 14.543], [2.104, 0.478, 12.477], [6.495, 9.841, 13.553], [3.086, 3.79, 14.492], [9.661, 6.898, 17.73], [3.082, 3.672, 10.011], [6.573, 4.87, 8.53], [2.074, 9.091, 7.615], [9.323, 0.987, 12.872], [7.226, 3.167, 12.834], [0.866, 10.371, 11.658], [5.277, 8.964, 17.751], [9.729, 10.367, 11.793], [6.244, 4.941, 6.923], [4.938, 7.596, 6.965], [1.471, 7.997, 8.611], [6.199, 8.6, 7.237], [1.042, 6.544, 6.086], [1.518, 5.007, 5.803], [0.704, 3.779, 6.522], [10.113, 8.954, 20.418], [7.216, 8.974, 19.468], [6.967, 6.383, 22.693], [10.467, 3.86, 22.503], [6.998, 3.334, 20.416], [8.717, 5.268, 22.985], [8.713, 9.147, 24.439], [3.158, 6.65, 19.092], [6.967, 3.859, 22.501], [8.91, 2.586, 20.724], [3.467, 6.382, 22.694], [8.264, 2.176, 15.423], [5.216, 5.269, 22.985], [1.715, 0.02, 22.971], [8.72, 6.708, 24.505], [5.2, 0.029, 20.789], [10.466, 1.14, 22.685], [4.956, 2.649, 20.478], [7.058, 3.942, 18.429], [10.425, 2.116, 18.847], [7.377, 1.482, 19.084], [5.214, 9.148, 24.443], [5.217, 6.707, 24.508], [1.772, 5.029, 20.782], [6.964, 9.111, 22.489], [5.215, 3.894, 24.454], [10.467, 6.385, 22.683], [5.214, 1.452, 24.5], [10.467, 9.114, 22.487], [6.967, 7.858, 24.075], [3.605, 4.48, 16.341], [8.114, 5.083, 20.753], [3.467, 9.109, 22.489], [3.624, 7.917, 17.348], [10.871, 3.397, 20.427], [1.795, -0.089, 20.91], [4.412, 4.319, 18.258], [1.715, 5.268, 22.984], [10.467, 7.856, 24.07], [1.717, 3.894, 24.456], [1.716, 1.452, 24.502], [10.682, 1.268, 16.521], [3.467, 7.857, 24.076], [3.466, 1.135, 22.683], [10.514, 4.574, 18.896], [7.067, 6.819, 20.442], [10.466, 2.601, 24.083], [6.966, 2.601, 24.081], [2.954, 1.504, 11.539], [9.938, 1.5, 14.68], [8.715, 3.894, 24.457], [8.931, 0.027, 20.908], [3.465, 3.858, 22.5], [4.359, 1.211, 18.286], [1.476, 8.015, 17.519], [5.215, 0.019, 22.969], [1.712, 6.707, 24.505], [6.966, 1.135, 22.687], [3.467, 0.95, 20.174], [3.737, 4.248, 20.145], [8.716, 1.452, 24.503], [3.086, 8.061, 20.63], [3.454, 9.388, 19.316], [5.193, 7.871, 20.53], [1.149, 7.651, 20.288], [1.715, 9.147, 24.442], [1.084, 6.309, 18.669], [8.716, 0.022, 22.97], [3.069, 8.618, 15.539], [9.625, 4.661, 16.348], [0.466, 9.738, 16.981], [3.466, 2.601, 24.079], [0.445, 3.338, 17.168], [5.378, 5.207, 20.898], [6.428, 6.403, 18.634], [8.494, 5.911, 11.806], [2.986, 9.853, 13.172], [5.621, 9.273, 19.468], [3.384, 1.146, 16.923], [4.403, 6.29, 16.529], [10.218, 9.806, 15.014], [2.292, 2.636, 20.074], [1.59, 1.48, 13.702], [8.896, 7.548, 20.699], [7.329, 5.88, 16.329], [9.112, 5.317, 13.127], [6.591, 2.617, 14.613], [8.999, 6.23, 16.31], [1.786, 5.07, 17.156], [9.496, 8.898, 12.575], [6.137, 0.873, 13.845], [7.74, 9.346, 14.457], [6.178, 5.056, 17.552], [9.42, 7.344, 14.917], [5.222, 8.977, 14.048], [2.242, 10.51, 17.413], [4.0, 0.534, 15.38], [5.525, 3.747, 15.933], [8.932, 1.153, 19.483]]}, "run_times": ["melt and quench of 2 cells with the learned potential PET-MAD, 64 runs (171 atoms): 2,370 to 6,006 s each on 4 vCPUs (AMD EPYC, Intel Xeon).", "r²SCAN relaxation, 128 runs (171 atoms): 114 to 1,258 s each on 16 vCPUs (AMD EPYC, Intel Xeon).", "HSE06 single point, 3 runs (171 atoms): 1,173 to 1,382 s each on 16 vCPUs (Intel Xeon)."]}